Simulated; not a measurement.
{"formula": "Ca2Ni2Si", "space_group": "Immm", "property": "electric field gradients and quadrupole couplings", "method": {"name": "r²SCAN", "program": "our DFT code", "known_error": "In our tests on 74 crystals, 83 quadrupole couplings of various elements lay typically 10% from the measured ones, and within 25% four times in five, though small ones can be far off."}, "notes": ["The gradients are for atoms at rest. Vzz is the tensor's principal value of largest size. A coupling is the size of eQVzz/h, for the isotope's tabulated quadrupole moment Q (Stone, IAEA, INDC(NDS)-0833, 2021).", "The gradient at Ni is less sure than the known error says. In our repeats of gradients over 0.3 × 10²¹ V/m² that passed our other checks, our DFT code's and VASP's sizes differed by over a quarter at 17 of 48 sites of Ni and 12 of 44 of Ir, against 4% of all others."], "caution": "Some of these results are doubtful; see the notes after them.", "structure": {"cell": {"a": 3.917, "b": 5.307, "c": 8.968}, "sites": [["Ca", "4i", 0, 0, 0.3105], ["Ni", "4g", 0, 0.2321, 0], ["Si", "2b", 0, 0.5, 0.5]], "relaxed_in": "r²SCAN", "starting_structure": "a calculated one from the Alexandria database"}, "values": {"sites": {"Ca": {"Vzz_1e21_V_per_m2": -2.5, "asymmetry": 0.77, "Vzz_axis": "along c", "isotope": "43Ca", "quadrupole_coupling_size_MHz": 2.46, "highest_NQR_line_MHz": 0.495}, "Ni": {"Vzz_1e21_V_per_m2": -4.51, "asymmetry": 0.31, "isotope": "61Ni", "quadrupole_coupling_size_MHz": 17.7, "highest_NQR_line_MHz": 8.97}, "Si": {"Vzz_1e21_V_per_m2": 3.54, "asymmetry": 0.49}}}, "ground_state": {"method": "r²SCAN", "program": "our DFT code", "energy_above_hull_meV_per_atom": 21, "magnetic_order": "none"}, "notes_on_the_results": {"notes": ["At Ni and Si, a coarser mesh of k-points may change the gradient by up to a quarter, or by 0.04 × 10²¹ V/m² where it is small."]}, "run_times": {"this_property": ["Our DFT code, r²SCAN single point with electric field gradients (5 atoms, 3,969 k-points): 13 s on 16 vCPUs (AMD EPYC).", "Our DFT code, r²SCAN single point with electric field gradients (5 atoms, 2,048 k-points): 53 s on 4 vCPUs (Intel Xeon).", "Together these used 7.0 vCPU-minutes."]}}